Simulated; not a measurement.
{"formula": "NaBa2Nb5O15", "space_group": "P4bm", "property": "band gap", "method": {"name": "HSE06, without phonons or spin–orbit coupling, but for the values that name the coupling", "program": "dft"}, "structure": {"cell": {"a": 12.474, "c": 4.058}, "sites": [["Na", "2a", 0, 0, 0.0049], ["Ba", "4c", 0.1715, 0.6715, 0.0534], ["Nb", "2b", 0.5, 0, 0.5399], ["Nb", "8d", 0.0751, 0.2087, 0.5444], ["O", "2b", 0.5, 0, 0.089], ["O", "4c", 0.2818, 0.7818, 0.5872], ["O", "8d", 0.0063, 0.6566, 0.5958], ["O", "8d", 0.0687, 0.8586, 0.6045], ["O", "8d", 0.0774, 0.2048, 0.0937]], "relaxed_in": "r²SCAN", "starting_structure": "a calculated one from the Materials Project"}, "values": {"band_gap_eV": 4.02, "gap_type": "indirect", "valence_top_at": "R", "conduction_bottom_at": "Γ", "least_direct_gap_eV": 4.06, "least_direct_gap_at": "Z", "band_gap_with_spin_orbit_eV": 4.01}, "measured": ["Measured on Ba2NaNb5O15 (Cmm2): band gap 3.47 eV (single crystal, indirect, undoped polydomain crystal, grown from Na-poor composition, optical absorption).", "Measured on Ba2NaNb5O15 (Cmm2): smallest direct gap 3.65 eV (single crystal, undoped polydomain crystal, grown from Na-poor composition, optical absorption)."], "ground_state": {"method": "r²SCAN", "program": "dft", "energy_above_hull_meV_per_atom": 12, "band_gap_eV": 3.04, "magnetic_order": "none"}, "notes_on_the_results": {"notes": ["The gap with spin–orbit coupling is HSE06's, less the 0.01 eV that the coupling takes from the gap in r²SCAN on this structure."], "on_the_method": {"known_error": "In our tests on 35 oxides of early transition metals to which it gave over 4 eV, HSE06's gap was always wider than the measured one, mostly an edge of absorption, by 1.0 eV on average."}}, "run_times": {"this_property": ["HSE06 single point with band energies (46 atoms, 12 k-points, bands at 7 k-points): 1.8 min on 16 vCPUs (AMD EPYC).", "r²SCAN+SOC single point with band energies (46 atoms, 16 k-points, with a search for the band edges over many further k-points): 4.4 min on 16 vCPUs (AMD EPYC).", "Together these used 1.7 vCPU-hours.", "Of these, the runs added for a study of the band edges with spin–orbit coupling (methods run: r²SCAN+SOC) used 71 vCPU-minutes.", "A calculation may also rest on runs that weren't added for it."]}}